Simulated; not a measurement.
{"formula": "In2SbP", "space_group": "I-42d", "property": "refractive index and optical absorption", "method": {"name": "r²SCAN+rVV10 by independent particles, moved to HSE06's gap, without excitons, local fields, phonons or spin–orbit coupling", "program": "dft", "known_error": "In our tests on 54 crystals with direct gaps over 1.2 eV, it missed the refractive index measured below the gap by 3% on average, while Abbe numbers were about a quarter too high, and absorption near the edge was often only half the measured."}, "notes": ["If p, d or f levels of Sb form a band edge, spin–orbit coupling mixes them, which can shrink the spread between polarisations.", "The remaining notes are on the crystal's structure and ground state.", "With spin–orbit coupling a gap in r²SCAN+rVV10 is usually too narrow, so it needn't be nearer the real one than the gap without."], "caution": "Some of these results are doubtful; see the notes after them.", "structure": {"cell": {"a": 6.208, "c": 12.324}, "sites": [["In", "8d", 0.2836, 0.25, 0.125], ["Sb", "4a", 0, 0, 0], ["P", "4b", 0, 0, 0.5]], "relaxed_in": "r²SCAN+rVV10", "starting_structure": "a calculated one from the Alexandria database"}, "values": {"refractive_index_at_long_wavelengths": 3.41, "electronic_permittivity": 11.6, "refractive_index_at_589_nm": 4.18, "refractive_index_at_589_nm_by_polarisation": {"across c": 4.15, "along c": 4.23}, "birefringence_at_long_wavelengths": 0.01, "birefringence_at_589_nm": 0.075, "abbe_number": null, "onset_of_direct_absorption_at_1_per_μm_eV": 0.89, "onset_above_band_gap_eV": 0.13, "onset_of_direct_absorption_at_10_per_μm_eV": 2.14, "direct_absorption_at_589_nm_per_μm": 9.2, "efficiency_of_an_ideal_solar_cell_0.5_μm_thick_by_direct_absorption_percent": 22.4}, "ground_state": {"method": "r²SCAN+rVV10", "program": "dft", "energy_above_hull_meV_per_atom": 22, "magnetic_order": "none"}, "notes_on_the_results": {"notes": ["Every transition is moved up by 0.28 eV, which makes the least direct gap 0.76 eV, as in HSE06. That is also its band gap.", "The transition across r²SCAN+rVV10's least direct gap, at Γ, is allowed: its Kane energy 2|p|²/m is 4.7 eV, as a mean over polarisations (0.00 across c and 14 along c). Another strong transition lies only 0.09 eV higher, and isn't counted.", "Some polarisation reaches 1 per μm at 0.82 eV, and at 0.92 eV all of them do, a spread of 0.10 eV. By axis, it is first reached at 0.92 eV across c and 0.82 eV along c.", "Up to 8 eV, the mean ε₂, smoothed, has peaks of 13 at 2.6 eV and 21 at 4.2 eV.", "Light of 589 nm lies above the direct gap, so the index there is the real part of a complex one, which we haven't tested and which can change fast with the wavelength. The mean index rises by 0.1225 from 656 to 486 nm, for an Abbe number of 26.0, which doesn't count, since the crystal absorbs at or near those wavelengths.", "Sunlight (AM1.5G) offers 56.9 mA/cm² above the band gap of 0.76 eV, of which a film 500 nm thick on a mirror, with no reflection at its front, absorbs 50.7. With only the radiative loss of a perfect absorber with that gap, a film's efficiency would be 22.4%.", "Spin–orbit coupling, which is left out, narrows the least direct gap by 0.12 eV, and may move the onsets by as much.", "The onsets share the error of HSE06's gap. In our tests on 27 semiconductors to which it gave under 1 eV, HSE06 missed the measured gap by 0.2 eV on average.", "The remaining notes are on the crystal's structure and ground state.", "In r²SCAN+rVV10, a gap as narrow as this crystal's is often half the real one, or less."]}, "run_times": {"this_property": ["HSE06 single point (8 atoms, 75 k-points): 20 s on 16 vCPUs (AMD EPYC).", "r²SCAN+rVV10 single point with independent-particle optics, 2 runs (8 atoms, 147 k-points): 37 s (1 k-point for the optics, 11 empty bands) and 5.4 min (43 empty bands) on 4 vCPUs (Intel Xeon).", "Together these used 29 vCPU-minutes."]}}